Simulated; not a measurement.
{"formula": "LiCe(BH4)3Cl", "space_group": "I-43m", "property": "electric field gradients and quadrupole couplings", "method": {"name": "r²SCAN", "program": "dft", "known_error": "In our tests on 74 crystals, none a known magnet or with a U, 83 quadrupole couplings lay typically 10% from the measured ones, but small ones can be far off, and in four salts with nearly degenerate d orbitals Fe's Mössbauer splittings were mostly 1.6 to 3 times too large."}, "notes": ["The gradients are for atoms at rest. Vzz is the tensor's principal value of largest size. A coupling is the size of eQVzz/h, for the isotope's tabulated quadrupole moment Q (Stone, IAEA, INDC(NDS)-0833, 2021). A site's number counts its element's sites in the structure's order.", "Spin–orbit coupling is left out, which can move the gradients at and beside Ce. In our tests it moved some heavy elements' by next to nothing, and Bi's in Bi₂Se₃ by over half.", "The gradients are those of the magnetic state, whose order, uneven filling of the orbitals or slight distortion can give a site a gradient or an asymmetry that the structure's symmetry forbids. Where it makes a site's atoms differ, the largest is given. An NQR line leaves out the hyperfine field of that order, which would split it.", "Our tests had no ²H.", "The remaining notes are on the crystal's structure and ground state.", "r²SCAN leaves the 4f electron of trivalent Ce at the Fermi level, which can make an insulator a metal. A partly filled 4f shell has several states in r²SCAN, and a calculation can end in one that is up to 0.1 eV per atom above the lowest.", "r²SCAN can choose the wrong magnetic order, or give one to a crystal that really has none."], "caution": "The crystal's structure or ground state is in some doubt; see the notes after the results.", "structure": {"cell": {"a": 11.734}, "sites": [["Li", "2a", 0, 0, 0], ["Li", "6b", 0, 0.5, 0.5], ["Ce", "8c", 0.1521, 0.1521, 0.1521], ["B", "24g", 0.1215, 0.1215, 0.3684], ["H", "24g", 0.1139, 0.1139, 0.4704], ["H", "24g", 0.194, 0.194, 0.3458], ["H", "48h", 0.0321, 0.1521, 0.3226], ["Cl", "8c", 0.3933, 0.3933, 0.3933]], "relaxed_in": "r²SCAN", "starting_structure": "a calculated one from the Open Quantum Materials Database"}, "values": {"sites": {"Li1": {"Vzz_1e21_V_per_m2": 0.0}, "Li2": {"Vzz_1e21_V_per_m2": 0.14, "asymmetry": 0.0, "isotope": "7Li", "quadrupole_coupling_size_MHz": 0.135, "highest_NQR_line_MHz": 0.068}, "Ce": {"Vzz_1e21_V_per_m2": null}, "B": {"Vzz_1e21_V_per_m2": -0.57, "asymmetry": 0.15, "isotope": "11B", "quadrupole_coupling_size_MHz": 0.557, "highest_NQR_line_MHz": 0.28}, "H1": {"Vzz_1e21_V_per_m2": 1.93, "asymmetry": 0.13, "isotope": "2H", "quadrupole_coupling_size_MHz": 0.133, "highest_NQR_line_MHz": 0.104}, "H2": {"Vzz_1e21_V_per_m2": 1.64, "asymmetry": 0.21, "isotope": "2H", "quadrupole_coupling_size_MHz": 0.113, "highest_NQR_line_MHz": 0.091}, "H3": {"Vzz_1e21_V_per_m2": 1.63, "asymmetry": 0.19, "isotope": "2H", "quadrupole_coupling_size_MHz": 0.113, "highest_NQR_line_MHz": 0.09}, "Cl": {"Vzz_1e21_V_per_m2": -1.85, "asymmetry": 0.0, "Vzz_axis": "along ⟨111⟩ (towards a neighbouring Li)", "isotope": "35Cl", "quadrupole_coupling_size_MHz": 3.66, "highest_NQR_line_MHz": 1.83}}}, "ground_state": {"method": "r²SCAN", "program": "dft", "energy_above_hull_meV_per_atom": 27, "magnetic_order": "ferromagnetic", "kind_of_order_is_decided_in_this_method": false}, "notes_on_the_results": {"notes": ["In 10²¹ V/m², Vzz comes out as +5.22 (asymmetry 0.00) at Ce. That isn't given as a value, since the f shell may be partly filled, and this calculation can't be relied on for which of its orbitals are filled.", "Among the atoms of Cl, Vzz lies along 4 different directions.", "By Löwdin's projections, Cl's p orbital along the axis of Vzz holds 1.88 electrons, and the two across it 1.82 each on average. These counts move charge from anions to cations, so they compare only between sites with like neighbours, and to about 0.03 electron. In our tests an imbalance of under 0.2 electron followed the gradient poorly.", "The remaining notes are on the crystal's structure and ground state.", "The magnetic order is undecided, since the lowest states are too close to rank with confidence.", "Beside the open 4f shell of trivalent Ce, the gap in r²SCAN usually opens at the 4f levels, and one of this size was typically a third of HSE06's in our tests."]}, "run_times": {"this_property": ["r²SCAN single point with electric field gradients (72 atoms, 4×4×4 k-mesh, spin-polarised): 57 s on 16 vCPUs (Intel Xeon).", "r²SCAN single point (72 atoms, 4×4×4 k-mesh, spin-polarised): 52 s on 16 vCPUs (Intel Xeon).", "Together these used 29 vCPU-minutes."]}}